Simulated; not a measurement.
{"formula": "ZrPtGa5", "space_group": "P4/mmm", "property": "orbital make-up of the electronic states", "method": {"name": "r²SCAN, with Löwdin's projections of the states", "program": "our DFT code", "known_error": "In our tests on 61 crystals, our DFT code and VASP agreed within 0.05 eV on a centre and 1 point on a share nine times in ten, but another choice of orbitals often changes a share by 10 to 60% of itself, and typically moves a centre by 0.1 eV, or by 0.3 for an early metal's d and 0.7 for a metal's p."}, "notes": ["Our DFT code projects the states on free atoms' orbitals, made orthogonal by Löwdin's method, and our own script averages over energy, so counts and shares are approximate.", "A shell's centre is the mean energy of the middle 80% of its filled states, over all its element's atoms, and its marks are the means around their 10% and 90% points. Its count includes its share of the bonds, so a formally empty shell has one too.", "Energies are from the Fermi level, and states are counted down to −12 eV, or −17 for Zr 4d, Ga 4s and Ga 4p. A shell may have gaps between its marks, so its centre is a mean and needn't be a level. Weight in a distant band can pull a mark far out, and the centre too.", "Densities of states are of both spins, and are converged to about 5%, except beside narrow peaks and in dips. Those at the Fermi level are averaged over about 0.1 eV, so beside a steep edge they take in its tail.", "The rest of the states lies in shells that aren't named, such as most elements' outer s, or in no orbital, as between the atoms. Most metals' empty p shells aren't projected on, so their neighbours' counts and shares take in part of that weight.", "These states are calculated without spin–orbit coupling, which would split Pt 5d."], "structure": {"cell": {"a": 4.279, "c": 6.628}, "sites": [["Zr", "1a", 0, 0, 0], ["Pt", "1b", 0, 0, 0.5], ["Ga", "1c", 0.5, 0.5, 0], ["Ga", "4i", 0, 0.5, 0.288]], "relaxed_in": "r²SCAN", "starting_structure": "a calculated one from the Alexandria database"}, "values": {"filled_shells": {"Zr 4d": {"electrons_per_atom": 3.3, "centre_eV": -3.05, "lower_mark_eV": -7.2, "upper_mark_eV": -0.5}, "Pt 5d": {"electrons_per_atom": 8.9, "centre_eV": -4.83, "lower_mark_eV": -6.8, "upper_mark_eV": -2.7}, "Ga 4s": {"electrons_per_atom": 1.1, "centre_eV": -7.12, "lower_mark_eV": -10.4, "upper_mark_eV": -2.2}, "Ga 4p": {"electrons_per_atom": 2.0, "centre_eV": -4.36, "lower_mark_eV": -9.0, "upper_mark_eV": -1.0}}, "states_at_the_fermi_level_per_eV_per_atom": 0.37, "mean_states_per_eV_per_atom_in_ranges_from_the_fermi_level": {"−1.5 to 0 eV": 0.3, "−0.3 to 0 eV": 0.35, "0 to 0.3 eV": 0.35, "0 to 1.5 eV": 0.48}, "shares_at_the_fermi_level_percent": {"Ga 4p": 43, "Zr 4d": 26, "Ga 4s": 19, "Pt 5d": 7, "the rest": 5}, "states_at_the_fermi_level_per_eV_per_atom_of_its_element": {"Zr 4d": 0.68, "Pt 5d": 0.17, "Ga 4s": 0.097, "Ga 4p": 0.22}}, "ground_state": {"method": "r²SCAN", "program": "our DFT code", "energy_above_hull_meV_per_atom": 66, "magnetic_order": "none"}, "notes_on_the_results": {"notes": ["Within 1.5 eV of the Fermi level the density of states, per eV and atom and averaged over about 0.1 eV, is highest (0.71) at +1.25 eV. Within 1.5 eV of the Fermi level it is lowest (0.21) at +0.35 eV."]}, "run_times": {"this_property": ["Our DFT code, r²SCAN single point with density of states (7 atoms, 384 k-points, 2,250-point k-mesh for the density of states): 30 s on 4 vCPUs (AMD EPYC)."]}}